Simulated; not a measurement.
{"series": "Ta on Hf's site in different crystals", "what_changes": "the host, in order of its band gap", "about": "These values are gathered from the members' own records, and the series may have further members that aren't given here. A pair of members is compared in the methods that have both. The methods disagree on it if two put it in opposite orders, each by more than any stated margin, and it's otherwise too close to tell if one is within that margin. Signs are counted likewise. A percentage is null where the mean size is within the margin. Agreement between methods doesn't show that they're right.", "quantities": [{"quantity": "the donor level, at which it stops being positive, in eV below the conduction-band bottom", "methods_and_checks": ["Each member is one guest atom in a supercell at one k-point, corrected for the cell's size, and usually by a larger cell in r²SCAN, which in narrow gaps has four. With VASP its structures were searched for in PBEsol and relaxed in r²SCAN, with rVV10 where that is named. The hybrids HSE06 and DD-RSH-CAM, in our DFT code, start mainly from those and from each other's, and r²SCAN's levels are set against HSE06's band edges, so the three aren't independent. Spin–orbit coupling is left out. Where an element has several sites, members may be on different ones. A value that isn't settled is left out, and the members' own records have further doubts. On 104 measured levels r²SCAN was 14% of the gap off on average, which passed our mark. It missed on 3d metals on a site and in Ge. On 105 measured levels HSE06 was 13% of the gap off on average, which passed our mark. It missed on 3d metals on a site, on interstitials and in Ge. On 98 measured levels DD-RSH-CAM was 16% of the gap off on average, which passed our mark. It missed on 3d metals on a site, on interstitials, in Ge, on single acceptors, on interstitial hydrogen and on 3d metals. The tests of the method as it's run here weren't blind: the calculation, and our rules for which values count, were refined after results on those cases had been seen, though nothing was fitted to them. In earlier blind tests against measurement, all three passed our mark on hydrogen and missed it on single donors, and r²SCAN passed it on 3d metals and missed it on single acceptors. A level in the gap is never negative, so the tally of signs says nothing here."], "members": [{"member": "HfS2 (P-3m1)", "note": "It rests on a trapped carrier's orbital in r²SCAN+rVV10.", "r²SCAN+rVV10": 0.47, "HSE06": 0.37, "DD-RSH-CAM": 0.47}, {"member": "HfZrO4 (Cmmm)", "r²SCAN": 0.86, "HSE06": 0.83, "DD-RSH-CAM": 1.32}, {"member": "HfZrO4 (P-1)", "r²SCAN": 0.88, "HSE06": 0.86, "DD-RSH-CAM": 1.32}, {"member": "HfZrO4 (P2_1)", "r²SCAN": 1.11, "HSE06": 1.06, "DD-RSH-CAM": 1.44}, {"member": "HfO2 (P2_1/c)", "r²SCAN": 1.21, "HSE06": 1.14, "DD-RSH-CAM": 1.61}, {"member": "HfO2 (Pca2_1)", "r²SCAN": 1.47, "HSE06": 1.4, "DD-RSH-CAM": 1.82}, {"member": "HfSiO4 (I4_1/amd)", "r²SCAN": 2.43, "HSE06": 2.47, "DD-RSH-CAM": 3.27}], "agreement": {"margin": 0.05, "all methods": {"on_each_member's_sign": {"agree": 7, "disagree": 0}, "on_each_pair's_order": {"agree": 20, "disagree": 0, "too_close_to_tell": 1}}, "DD-RSH-CAM against HSE06": {"on_each_member's_sign": {"agree": 7, "disagree": 0}, "on_each_pair's_order": {"agree": 20, "disagree": 0, "too_close_to_tell": 1}, "mean_difference": 0.446, "mean_absolute_difference_as_percent_of_the_mean_size": 38.4, "mean_absolute_difference_in_changes_between_members_as_percent_of_their_mean_size": 30.7}, "r²SCAN against HSE06": {"on_each_member's_sign": {"agree": 6, "disagree": 0}, "on_each_pair's_order": {"agree": 14, "disagree": 0, "too_close_to_tell": 1}, "mean_difference": 0.0333, "mean_absolute_difference_as_percent_of_the_mean_size": 3.6, "mean_absolute_difference_in_changes_between_members_as_percent_of_their_mean_size": 7.3}}}, {"quantity": "the acceptor level, at which it turns negative, in eV above the valence-band top", "methods_and_checks": ["Each member is one guest atom in a supercell at one k-point, corrected for the cell's size, and usually by a larger cell in r²SCAN, which in narrow gaps has four. With VASP its structures were searched for in PBEsol and relaxed in r²SCAN, with rVV10 where that is named. The hybrids HSE06 and DD-RSH-CAM, in our DFT code, start mainly from those and from each other's, and r²SCAN's levels are set against HSE06's band edges, so the three aren't independent. Spin–orbit coupling is left out. Where an element has several sites, members may be on different ones. A value that isn't settled is left out, and the members' own records have further doubts. On 104 measured levels r²SCAN was 14% of the gap off on average, which passed our mark. It missed on 3d metals on a site and in Ge. On 105 measured levels HSE06 was 13% of the gap off on average, which passed our mark. It missed on 3d metals on a site, on interstitials and in Ge. On 98 measured levels DD-RSH-CAM was 16% of the gap off on average, which passed our mark. It missed on 3d metals on a site, on interstitials, in Ge, on single acceptors, on interstitial hydrogen and on 3d metals. The tests of the method as it's run here weren't blind: the calculation, and our rules for which values count, were refined after results on those cases had been seen, though nothing was fitted to them. In earlier blind tests against measurement, all three passed our mark on hydrogen and missed it on single donors, and r²SCAN passed it on 3d metals and missed it on single acceptors. A level in the gap is never negative, so the tally of signs says nothing here."], "members": [{"member": "HfS2 (P-3m1)", "note": "It isn't settled in r²SCAN+rVV10.", "HSE06": 1.72, "DD-RSH-CAM": 1.81}, {"member": "HfZrO4 (Cmmm)", "note": "It is (0/−2) in r²SCAN. It is (0/−3) in HSE06.", "r²SCAN": 4.91, "HSE06": 5.14, "DD-RSH-CAM": 5.89}, {"member": "HfZrO4 (P-1)", "r²SCAN": 4.88, "HSE06": 5.08, "DD-RSH-CAM": 5.76}, {"member": "HfZrO4 (P2_1)", "r²SCAN": 4.91, "HSE06": 5.08, "DD-RSH-CAM": 5.68}, {"member": "HfO2 (P2_1/c)", "r²SCAN": 4.96, "HSE06": 5.2, "DD-RSH-CAM": 5.87}, {"member": "HfO2 (Pca2_1)", "r²SCAN": 4.95, "HSE06": 5.17, "DD-RSH-CAM": 5.78}, {"member": "HfSiO4 (I4_1/amd)", "r²SCAN": 6.33, "HSE06": 6.44, "DD-RSH-CAM": 7.37}], "agreement": {"margin": 0.05, "all methods": {"on_each_member's_sign": {"agree": 7, "disagree": 0}, "on_each_pair's_order": {"agree": 12, "disagree": 0, "too_close_to_tell": 9}}, "DD-RSH-CAM against HSE06": {"on_each_member's_sign": {"agree": 7, "disagree": 0}, "on_each_pair's_order": {"agree": 16, "disagree": 0, "too_close_to_tell": 5}, "mean_difference": 0.619, "mean_absolute_difference_as_percent_of_the_mean_size": 12.8, "mean_absolute_difference_in_changes_between_members_as_percent_of_their_mean_size": 19.9}, "r²SCAN against HSE06": {"on_each_member's_sign": {"agree": 6, "disagree": 0}, "on_each_pair's_order": {"agree": 7, "disagree": 0, "too_close_to_tell": 8}, "mean_difference": -0.195, "mean_absolute_difference_as_percent_of_the_mean_size": 3.6, "mean_absolute_difference_in_changes_between_members_as_percent_of_their_mean_size": 11.8}}}, {"quantity": "formation energy from the elements at 0 K, with the Fermi level in mid-gap, in eV", "methods_and_checks": ["The guest comes from its element at 0 K, and any atom that it replaces returns to its own, so no compound limits their chemical potentials. The Fermi level is in the middle of HSE06's gap, and each method has its own lowest charge there. The elements have r²SCAN's structures and magnetic orders in each method, but for weak moments and moves worth under 0.05 eV, and any change that r²SCAN found in a larger supercell is added in each. Unless it's noted otherwise, the r²SCAN and rev-vdW-DF2 values are VASP's, shifted by our DFT code's difference from it on single points in r²SCAN. The HSE06 value comes from the same code and supercells as its levels, with no dispersion forces. The rev-vdW-DF2 value comes from single points in VASP on r²SCAN's structures and spins, at each charge within 0.5 eV of the lowest in r²SCAN. HSE06's and rev-vdW-DF2's formation energies haven't been checked against measurements."], "members": [{"member": "HfS2 (P-3m1)", "note": "HSE06's value rests on elemental Hf and Ta, and a hybrid is poorly suited to a metal with partly filled d bands.", "r²SCAN+rVV10": 1.93, "HSE06": 1.83, "rev-vdW-DF2": 1.75}, {"member": "HfZrO4 (Cmmm)", "note": "HSE06's value rests on elemental Hf and Ta, and a hybrid is poorly suited to a metal with partly filled d bands. The shift of VASP's values is 0.39 eV downwards.", "r²SCAN": 1.4, "HSE06": 1.36, "rev-vdW-DF2": 1.33}, {"member": "HfZrO4 (P-1)", "note": "HSE06's value rests on elemental Hf and Ta, and a hybrid is poorly suited to a metal with partly filled d bands. The shift of VASP's values is 0.36 eV downwards.", "r²SCAN": 1.54, "HSE06": 1.49, "rev-vdW-DF2": 1.49}, {"member": "HfZrO4 (P2_1)", "note": "HSE06's value rests on elemental Hf and Ta, and a hybrid is poorly suited to a metal with partly filled d bands. The shift of VASP's values is 0.35 eV downwards.", "r²SCAN": 1.69, "HSE06": 1.65, "rev-vdW-DF2": 1.64}, {"member": "HfO2 (P2_1/c)", "note": "HSE06's value rests on elemental Hf and Ta, and a hybrid is poorly suited to a metal with partly filled d bands. The shift of VASP's values is 0.39 eV downwards.", "r²SCAN": 1.75, "HSE06": 1.65, "rev-vdW-DF2": 1.64}, {"member": "HfO2 (Pca2_1)", "note": "HSE06's value rests on elemental Hf and Ta, and a hybrid is poorly suited to a metal with partly filled d bands. The shift of VASP's values is 0.39 eV downwards.", "r²SCAN": 1.92, "HSE06": 1.82, "rev-vdW-DF2": 1.81}, {"member": "HfSiO4 (I4_1/amd)", "note": "HSE06's value rests on elemental Hf and Ta, and a hybrid is poorly suited to a metal with partly filled d bands. The shift of VASP's values is 0.36 eV downwards.", "r²SCAN": 2.72, "HSE06": 2.68, "rev-vdW-DF2": 2.51}], "agreement": {"margin": 0.1, "all methods": {"on_each_member's_sign": {"agree": 7, "disagree": 0}, "on_each_pair's_order": {"agree": 19, "disagree": 0, "too_close_to_tell": 2}}, "rev-vdW-DF2 against HSE06": {"on_each_member's_sign": {"agree": 7, "disagree": 0}, "on_each_pair's_order": {"agree": 19, "disagree": 0, "too_close_to_tell": 2}, "mean_difference": -0.0443, "mean_absolute_difference_as_percent_of_the_mean_size": 2.5, "mean_absolute_difference_in_changes_between_members_as_percent_of_their_mean_size": 13.9}, "r²SCAN against HSE06": {"on_each_member's_sign": {"agree": 6, "disagree": 0}, "on_each_pair's_order": {"agree": 14, "disagree": 0, "too_close_to_tell": 1}, "mean_difference": 0.0617, "mean_absolute_difference_as_percent_of_the_mean_size": 3.5, "mean_absolute_difference_in_changes_between_members_as_percent_of_their_mean_size": 6.5}}}]}